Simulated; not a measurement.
{"formula": "Fe5Ge", "space_group": "Cmmm", "property": "Bader charges", "method": {"name": "r²SCAN, with Bader's analysis of the density", "program": "our DFT code", "known_error": "In our tests on over 100 crystals, our DFT code's and VASP's mean charges of an element differed by 0.01 e in the median, and by about 0.3 e at most, in perchlorates, where our DFT code's match a calculation with all the electrons."}, "notes": ["A Bader charge is not an oxidation state: in a salt it's usually smaller, and in an alloy it also counts how the atoms share the space.", "Our own script averages the atoms' charges, and gives any maximum of the density on a bond between two like atoms of a non-metal or metalloid to those atoms.", "Electrons between the atoms, as in an electride, count as an atom's unless the density has a maximum there.", "The remaining notes are on the crystal's structure and ground state.", "r²SCAN puts the magnetic metals Cr, Fe and Co too low in energy beside many of their compounds, so one that has been made can seem unstable, most of all where that element is among its competing phases.", "r²SCAN can give a metal moments that are too large, or that the real one lacks, and can choose the wrong order."], "caution": "The crystal's structure or ground state is in some doubt; see the notes after the results.", "values": {"mean_charges_e": {"Fe": 0.08, "Ge": -0.42}, "mean_basin_volumes_Å3": {"Fe": 11.6, "Ge": 14.7}}, "structure": {"cell": {"a": 3.95, "b": 11.729, "c": 3.133}, "sites": [["Fe", "2a", 0, 0, 0], ["Fe", "4i", 0, 0.3305, 0], ["Fe", "4j", 0, 0.1638, 0.5], ["Ge", "2c", 0.5, 0, 0.5]], "relaxed_in": "r²SCAN", "starting_structure": "a calculated one from the Alexandria database"}, "ground_state": {"method": "r²SCAN", "program": "our DFT code", "energy_above_hull_meV_per_atom": 30, "magnetic_order": "ferromagnetic"}, "notes_on_the_results": {"notes": ["The remaining notes are on the crystal's structure and ground state.", "Another structure of this formula, one from OQMD in space group P-3m1, lies 22 meV per atom below the crystal."]}, "run_times": {"this_property": ["Our DFT code, r²SCAN single point with Bader charges (6 atoms, 1,188 k-points, spin-polarised): 85 s on 4 vCPUs (AMD EPYC)."]}}